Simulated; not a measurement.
{"formula": "Tb(OH)2Cl", "space_group": "P2_1/m", "property": "phonon spectrum", "method": {"name": "harmonic phonons by finite displacements in r²SCAN+rVV10", "program": "Our DFT code for the forces and phonopy 4.13 for the interpolation, with our own scripts for the force constants and sums", "known_error": "In our tests of r²SCAN on insulators without moments, the highest optical frequency at Γ, without any longitudinal shift, was typically 1.3% from the measured one (91 crystals) and the entropy at 298 K 1.2% (62), with nine in ten within about 6 and 4%, but one soft polar mode was 30% too low."}, "notes": ["The force constants are from frozen waves at 10 distinct wavevectors, on a superlattice that is at least 13 Å across.", "The LO–TO splitting is from Born charges and ε∞ found by perturbation theory in our DFT code with r²SCAN.", "The optical frequencies at Γ are without the shift of the longitudinal modes.", "The sums over the modes are given whether or not the crystal survives to each temperature, and leave out anharmonicity and thermal expansion.", "The sums also lack the part of the 4f electrons that are held in the core.", "An instability between the calculated wavevectors could be missed, as could a weak one to a uniform strain.", "The Debye temperature is that of a Debye spectrum with the same mean frequency, and can lie far from the usual one, which rests on the sound waves.", "The dispersion's lines are in the reciprocal axes of the conventional cell, and run from Γ up to the wave that doubles the primitive cell. A point with * is interpolated, which is least sure for the lowest branches, and can make a real mode imaginary. At ζ = 0 the longitudinal modes have their shift for that direction.", "Wavevectors q are in the reciprocal axes of the conventional cell.", "Our tests of these vibrations against measurement had no crystal with a partly filled 4f shell in the core.", "The remaining notes are on the crystal's structure and ground state.", "Tb is calculated as trivalent, with its 4f electrons held in the core, so their moment and levels are left out. Its PAW file is pslibrary's, regenerated with an added f projector that was set by agreement with VASP.", "Tb's filled 4f level can really lie above the anions' bands, and narrow the gap greatly.", "The gap in r²SCAN+rVV10 is usually too narrow, unless a real 4f level lies inside it."], "values": {"has_imaginary_modes": false, "highest_frequency_cm-1": 3744, "optical_frequencies_at_gamma_cm-1": [100, 107, 113, 148, 161, 166, 167, 177, 194, 288, 292, 296, 325, 343, 346, 368, 387, 395, 411, 442, 469, 559, 584, 712, 736, 745, 755, 768, 804, 3712, 3713, 3730, 3734], "highest_longitudinal_frequency_at_gamma_cm-1": 3744, "frequencies_at_zone_boundary_cm-1": {"q = (0, 0, 1/2)": [29, 57, 80, 84, 103, 118, 146, 160, 162, 169, 193, 222, 286, 291, 296, 328, 343, 352, 367, 386, 410, 417, 443, 482, 563, 581, 712, 741, 742, 757, 787, 802, 3713, 3715, 3737, 3741], "q = (1/2, 0, 0)": [40, 58, 79, 93, 117, 128, 145, 152, 160, 169, 182, 191, 293, 294, 298, 348, 352, 355, 371, 379, 407, 413, 461, 463, 572, 572, 720, 749, 750, 779, 786, 799, 3713, 3715, 3731, 3733], "q = (1/2, 0, 1/2)": [54, 83, 89, 92, 111, 132, 133, 153, 155, 157, 175, 200, 290, 292, 301, 342, 348, 355, 370, 389, 410, 410, 458, 459, 568, 578, 720, 749, 750, 770, 789, 797, 3712, 3715, 3736, 3736], "q = (1/2, 1/2, 1/2)": [76, 76, 112, 112, 129, 129, 172, 172, 174, 174, 195, 195, 283, 283, 310, 310, 342, 342, 386, 386, 394, 394, 465, 465, 618, 618, 660, 660, 783, 783, 844, 844, 3710, 3710, 3730, 3730], "q = (0, 1/2, 0)": [78, 78, 121, 121, 137, 137, 173, 173, 175, 175, 192, 192, 270, 270, 326, 326, 337, 337, 374, 374, 432, 432, 441, 441, 622, 622, 668, 668, 790, 790, 828, 828, 3710, 3710, 3729, 3729], "q = (0, 1/2, 1/2)": [81, 81, 123, 123, 135, 135, 166, 166, 175, 175, 189, 189, 266, 266, 328, 328, 344, 344, 370, 370, 431, 431, 441, 441, 619, 619, 663, 663, 795, 795, 827, 827, 3710, 3710, 3730, 3730], "q = (1/2, 1/2, 0)": [87, 87, 111, 111, 123, 123, 173, 173, 178, 178, 192, 192, 283, 283, 308, 308, 343, 343, 385, 385, 393, 393, 464, 464, 618, 618, 666, 666, 785, 785, 840, 840, 3710, 3710, 3730, 3730]}, "dispersion_cm-1": {"(ζ, 0, 0)": {"ζ = 0": [0, 0, 0, 107, 113, 128, 148, 161, 166, 167, 179, 194, 288, 296, 322, 325, 343, 368, 387, 390, 403, 411, 442, 469, 559, 584, 712, 745, 755, 767, 798, 804, 3713, 3715, 3730, 3734], "ζ = 1/4*": [25, 46, 51, 104, 108, 125, 149, 158, 164, 168, 181, 193, 288, 293, 312, 336, 351, 365, 369, 386, 405, 415, 452, 468, 563, 581, 717, 745, 754, 770, 794, 801, 3713, 3715, 3731, 3733], "ζ = 1/2": [40, 58, 79, 93, 117, 128, 145, 152, 160, 169, 182, 191, 293, 294, 298, 348, 352, 355, 371, 379, 407, 413, 461, 463, 572, 572, 720, 749, 750, 779, 786, 799, 3713, 3715, 3731, 3733]}, "(0, ζ, 0)": {"ζ = 0": [0, 0, 0, 100, 107, 113, 161, 166, 167, 177, 179, 194, 292, 296, 325, 343, 346, 347, 368, 387, 395, 411, 442, 469, 584, 686, 712, 736, 750, 755, 768, 804, 3712, 3713, 3730, 3734], "ζ = 1/4*": [57, 71, 95, 108, 115, 148, 151, 158, 175, 181, 182, 192, 286, 291, 309, 326, 340, 350, 375, 384, 411, 415, 441, 461, 600, 661, 672, 698, 774, 780, 803, 817, 3711, 3712, 3730, 3732], "ζ = 1/2": [78, 78, 121, 121, 137, 137, 173, 173, 175, 175, 192, 192, 270, 270, 326, 326, 337, 337, 374, 374, 432, 432, 441, 441, 622, 622, 668, 668, 790, 790, 828, 828, 3710, 3710, 3729, 3729]}, "(0, 0, ζ)": {"ζ = 0": [0, 0, 0, 104, 107, 113, 148, 161, 166, 167, 194, 240, 288, 292, 296, 325, 343, 348, 368, 387, 411, 416, 442, 484, 559, 584, 712, 736, 745, 755, 785, 804, 3713, 3715, 3734, 3743], "ζ = 1/4*": [19, 38, 56, 92, 109, 114, 147, 161, 165, 167, 193, 232, 287, 291, 297, 327, 343, 350, 368, 387, 411, 417, 442, 483, 561, 582, 712, 739, 743, 756, 786, 803, 3713, 3715, 3735, 3742], "ζ = 1/2": [29, 57, 80, 84, 103, 118, 146, 160, 162, 169, 193, 222, 286, 291, 296, 328, 343, 352, 367, 386, 410, 417, 443, 482, 563, 581, 712, 741, 742, 757, 787, 802, 3713, 3715, 3737, 3741]}}, "density_of_states": {"bin_width_cm-1": 200, "percent_of_modes": [33, 24, 12, 16, 4, 0, 0, 0, 0, 0, 0, 0, 0, 0, 0, 0, 0, 0, 11]}, "mean_frequency_cm-1": 741, "mean_frequency_by_element_cm-1": {"Tb": 132, "O": 433, "H": 1640, "Cl": 168}, "debye_temperature_of_the_mean_frequency_K": 1421, "widest_gap_cm-1": 2862, "branch_groups": [{"branches": 12, "range_cm-1": [0, 240], "kinetic_energy_percent": {"Cl": 48, "Tb": 46}}, {"branches": 12, "range_cm-1": [266, 484], "kinetic_energy_percent": {"O": 88}}, {"branches": 8, "range_cm-1": [559, 848], "kinetic_energy_percent": {"H": 93}}, {"branches": 2, "range_cm-1": [3710, 3716], "kinetic_energy_percent": {"H": 94}}, {"branches": 2, "range_cm-1": [3729, 3744], "kinetic_energy_percent": {"H": 94}}], "zero_point_energy_meV_per_atom": 137.8, "vibrational_free_energy_meV_per_atom": {"50 K": 138, "100 K": 136, "200 K": 127, "298 K": 111, "600 K": 32, "1000 K": -121}, "vibrational_entropy_J_per_K_mol_atoms": {"50 K": 1.5, "100 K": 5.0, "200 K": 12.1, "298 K": 18.1, "600 K": 31.3, "1000 K": 42.1}, "isochoric_heat_capacity_J_per_K_mol_atoms": {"50 K": 3.0, "100 K": 7.4, "200 K": 13.4, "298 K": 16.7, "600 K": 20.4, "1000 K": 21.9}, "isochoric_specific_heat_at_298_K_J_per_g_K": 0.438, "mean_on_site_force_constant_N_per_m": {"Tb": 223, "O": 388, "H": 278, "Cl": 65}, "rms_displacement_along_one_axis_at_298_K_Å": {"Tb": 0.08, "O": 0.089, "H": 0.163, "Cl": 0.106}, "rms_displacement_along_one_axis_at_0_K_Å": {"Tb": 0.033, "O": 0.057, "H": 0.14, "Cl": 0.056}, "rms_displacement_by_axis_at_298_K_Å": {"Tb": {"a": 0.078, "b": 0.065, "c": 0.086}, "O": {"a": 0.087, "b": 0.088, "c": 0.09}, "H": {"a": 0.169, "b": 0.185, "c": 0.133}, "Cl": {"a": 0.118, "b": 0.097, "c": 0.096}}}, "structure": {"cell": {"a": 6.054, "b": 3.686, "c": 6.642, "beta": 110.88}, "sites": [["Tb", "2e", 0.1982, 0.25, 0.3744], ["O", "2e", 0.0659, 0.25, 0.6636], ["O", "2e", 0.6017, 0.25, 0.4153], ["H", "2e", 0.1851, 0.25, 0.8067], ["H", "2e", 0.6178, 0.25, 0.2756], ["Cl", "2e", 0.7416, 0.25, 0.9369]], "relaxed_in": "r²SCAN+rVV10", "starting_structure": "a measured one from the Crystallography Open Database"}, "ground_state": {"method": "r²SCAN+rVV10", "program": "our DFT code", "energy_above_hull_meV_per_atom": 0, "magnetic_order_without_4f_moments": "none"}, "notes_on_the_results": {"notes": ["The zone's boundary is listed only where a wave doubles the cell. The softest mode there has 82% of its kinetic energy on Tb and 15% on O, and moves the atoms mostly along a."]}, "run_times": {"this_property": ["Our DFT code, r²SCAN+rVV10 single point, 25 runs (12 atoms, 96 k-points): 11 to 20 s each on 4 vCPUs (AMD EPYC), summing to 7.1 min.", "Our DFT code, r²SCAN+rVV10 single point, 108 runs: from 8 s (24 atoms, 48 k-points) to 48 s (48 atoms, 24 k-points) on 16 vCPUs, summing to 24 min.", "Our DFT code, r²SCAN DFPT permittivity and Born charges with their ground state (12 atoms, 60 k-points, 144-point k-mesh for the field's response in a reduced basis, 384-point k-mesh for the sum of the electric susceptibility): 52 s on 16 vCPUs (AMD EPYC).", "phonopy, phonon spectrum and thermal properties from given force constants (12 atoms): 4 s on 4 vCPUs (AMD EPYC).", "phonopy, phonon density of states from given force constants (12 atoms): 3 s on 4 vCPUs (AMD EPYC).", "phonopy, phonon dispersion from given force constants (12 atoms): 1 s on 4 vCPUs (AMD EPYC).", "Together these used 7.1 vCPU-hours."]}}